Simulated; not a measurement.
{"formula": "RbTlMnCl4", "space_group": "P2_1/m", "property": "magnetic ground state among collinear orders", "method": {"name": "r²SCAN+U+rVV10 (U = 1.7 eV on Mn)", "program": "dft", "known_error": "On oxides and halides with a U in our tests, it told rightly whether a magnet has a net moment or is an antiferromagnet in 158 of 184, missed measured ordered moments by 0.3 μB on average, and gave an order to 10 of 11 that really have none. Its competing phases and elements may have used any of our builds. Put on one zero, their energies agreed within 0.13 meV per atom in nine of ten, but about one magnetic run in fifty ended in another state."}, "notes": ["The moments are spins alone, and a site's is that within a sphere whose radius is about 0.4 of its atom's shortest bond.", "A label such as Cl1 counts that element's sites, in the structure's order.", "The values with spin–orbit coupling rest on a further run, with no atom moved and the spins started along c. All the others leave it out.", "In our tests on five chlorides and bromides, the gap in r²SCAN with a U was up to 1.5 eV too narrow.", "With spin–orbit coupling a gap in r²SCAN+U+rVV10 is usually too narrow, so it needn't be nearer the real one than the gap without."], "caution": "Some of these results are doubtful; see the notes after them.", "values": {"magnetic_order": "antiferromagnetic", "kind_of_order_is_decided_in_this_method": true, "net_moment_μB_per_formula_unit": 0.0, "site_moments_μB": {"Mn": [4.28, -4.28], "Cl1": [0.03, -0.03], "Cl2": [0.04, -0.04], "Cl3": [0.04, -0.04]}, "with_spin_orbit": {"sizes_of_spin_moments_μB": {"Mn": 4.28}}, "without_it_on_the_same_k_points": {"sizes_of_spin_moments_μB": {"Mn": 4.28}}, "list_of_orders": [{"order": "the ground state's order (spins opposed in half of the Mn–Mn pairs at 5.88 Å, half at 5.93 Å and all at 6.90 Å)", "energy_meV_per_magnetic_atom": -0.7}, {"order": "spins opposed in half of the Mn–Mn pairs at 5.88 Å, half at 5.93 Å and none at 6.90 Å", "energy_meV_per_magnetic_atom": -0.7}, {"order": "spins opposed in all of the Mn–Mn pairs at 5.88 Å, all at 5.93 Å and none at 6.90 Å", "energy_meV_per_magnetic_atom": -0.5}, {"order": "spins opposed in all of the Mn–Mn pairs at 5.88 Å, none at 5.93 Å and none at 6.90 Å", "energy_meV_per_magnetic_atom": -0.5}, {"order": "parallel spins", "energy_meV_per_magnetic_atom": 0}]}, "structure": {"cell": {"a": 6.902, "b": 7.024, "c": 9.104, "beta": 110.13}, "sites": [["Rb", "2e", 0.1921, 0.25, 0.0327], ["Tl", "2e", 0.3015, 0.25, 0.5825], ["Mn", "2e", 0.7949, 0.25, 0.2284], ["Cl", "2e", 0.5628, 0.25, 0.3634], ["Cl", "2e", 0.6356, 0.25, 0.952], ["Cl", "4f", -0.0279, 0.4932, 0.7087]], "relaxed_in": "r²SCAN+U+rVV10 (U = 1.7 eV on Mn)", "starting_structure": "a calculated one from the Alexandria database"}, "ground_state": {"method": "r²SCAN+U+rVV10", "program": "dft", "energy_above_hull_meV_per_atom": 59}, "notes_on_the_results": {"notes": ["By their coarse meshes of k-points, the list's energies can be several meV off.", "The lowest orders that were compared lie within 1 meV per magnetic atom of each other, so in this method the crystal would order only below about 10 K, if at all, unless other pairs of spins couple more strongly.", "Spins are opposed in half of the Mn–Mn pairs at 5.88 Å and in half at 5.93 Å. The spins form alternating (110) layers, 4.8 Å apart.", "This is the lowest state found from 15 collinear starts. The list's distances and energies, per Mn, are from rougher runs with fewer k-points, on the structure relaxed from parallel spins. With the full k-points, and relaxed only where that promised a gain, this state lies 0.7 meV per Mn below parallel spins. Relaxing this order promised next to no gain, so its structure is the one to which the parallel start relaxed. The list leaves out further states, from −0.4 up."]}}